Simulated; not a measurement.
{"defect": "C in place of Si (an antisite)", "passivant": "F", "place": "0.8 Å into the 4H-SiC from interface 1, the Si face, (0001), of 4H-SiC under SiO₂", "stack": "SiO₂ on the polar faces of 4H-SiC", "series": ["F beside C on the Si site of 4H-SiC in a stack of SiO₂ on the polar faces of 4H-SiC, by its depth at interface 1, the Si face, (0001), of 4H-SiC under SiO₂"], "model": "The clean cell has 282 atoms and is 11.1 × 11.1 Å in the plane. It repeats 15 Å of 4H-SiC and 11 Å of amorphous SiO₂, with no vacuum. In the plane the 4H-SiC has r²SCAN's lattice constant (a = 3.078 Å). The film is one small, fully bonded network of about 2.2 g/cm³, which stands in for the glass. Interface 1 has 11 Si–O bonds to the film, with one C adatom on three Si. Interface 2 has eight C–Si and three C–O bonds to the film. The cell is one of 48 networks that were annealed by switching bonds under a model of springs, with eight H atoms on chosen sorts of site. The learned potential PET-MAD relaxed the lowest, and r²SCAN chose among eight for a low energy, a clean gap, a small field in the channel and a usual density. The cell was aged until 47 anneals and pushes with PET-MAD proposed nothing that r²SCAN put 0.01 eV lower. r²SCAN then relaxed its atoms and its period. A real interface has many local structures, and this is only one.", "method": "Plane-wave PAW DFT in our DFT code, with waves that fade out about a cutoff of 510 eV and end at 561, the one k-point (¼, ¼, ¼) and 0.01 eV of Gaussian smearing. The meta-GGA r²SCAN and the screened hybrid HSE06 each relaxed all the atoms, at a fixed lattice. The learned potential PET-MAD, which knows no charge, relaxed 54 starts of the bare defect and 94 with the passivant, and proposed their forms. Rough neutral single points, and then the relaxed states' orbitals, suggested which charges could be stable with the Fermi level between about -1.6 and 4.7 eV on HSE06's scale below. No charge past ±4 was tried, nor past ±2 in a cell that differs from the clean one only by an O atom or an added H. r²SCAN relaxed the likeliest forms, and any that were built by rule, with the charge +2, +1, 0, −1 or −2 when bare and +4, +3, +2, +1, 0 or −1 with the passivant. In each charge that the bare defect or the passivated one held, it also relaxed any new form among the lowest two that another learned potential found from those forms and 32 or more distortions. For the bare and the passivated defect that search had two rounds, whose starts and forms are counted together, repeats included. The second had more and other distortions, and handed up to twice as many forms to r²SCAN. HSE06 relaxed the lowest of them, and further starts. Each charge's lowest state was then solved again with a free spin and a search for lower electronic states. A charge counts only if it stays at the defect, and its periodic images are removed by this study's own solution of Komsa and Pasquarello's model for layered dielectrics. The single points are only of the charges that HSE06 holds. So small a cell can't show a shallow level. A layer's band edges are calculated apart, in the same functional on a k-mesh, and lined up by the potential at its inner atoms. They are the bulk material's, and lack a thin layer's confinement, though a monolayer's are those of the lone sheet. A crystal's have r²SCAN's shift from spin–orbit coupling, which nothing else has, and a glass's lie in the tails of its bands. No energy has vibrations or temperature.", "known_errors": "Against 10 measured activation energies of H₂'s reaction with dangling bonds and of the H's loss, with zero-point terms, HSE06 was 0.35 eV off on average (16% of their size). That missed our marks, but beat predicting no change between like cases. The others' mean misses were: HISS 0.36 eV (17%), r²SCAN 0.39 eV (18%). At the Si and Ge of a channel, its barriers counted from H₂ in the gas were on average 0.33 eV too low (21%), and its energies to free an H atom 0.48 eV too high (18%). Some of the measured barriers count from H₂ dissolved in the oxide, which could move that first error by 0.1 eV (6%) either way. Those are all in Si, SiGe, SiC or SiO₂, and no other material's, passivant's or step's energy was checked. r²SCAN's anharmonic X–H stretches were on average 2.6% from 12 measured ones, some of them on free surfaces. That failed our check, as it did no better between like cases than predicting no change. Against 10 measured levels of dangling bonds at Si and SiC under SiO₂, HSE06 was 0.58 eV off on average (28% of the gap). That failed our check, as it did no better between like cases than predicting no change. On Si its +1/0 levels were on average 0.31 eV too low (28%), and its 0/−1 levels 0.13 eV too high (12%). On SiC those of a C adatom over a second-layer C, which may not be the measured centre, were 2.01 eV too high (62%). On the hollow site, which was tried afterwards, its +1/0 level was 0.43 eV too low (13%), and its 0/−1 level 0.92 eV too high (28%). Against 46 measured levels of main-group defects in bulk crystals, placed in the middle of such stacks' channels, HSE06 gave a value for 43, and was 0.13 eV off on average (7% of the gap). That missed our marks, but beat predicting no change between like cases. Against 24 measured levels of transition metals placed likewise, HSE06 was 0.18 eV off on average (13% of the gap). That passed our check. Against 9 measured levels in insulators, which are less surely assigned, HSE06 gave a value for 7, and was 0.54 eV off on average (8% of the insulator's calculated gap), mostly too low. That missed our marks, but beat predicting no change between like cases. Against 36 measured valence offsets at insulators, HSE06 was 0.73 eV off on average (36% of their size), mostly too low. That missed our marks, but beat predicting no change between like cases. HSE06's isotropic hyperfine couplings were a median of 22% from 9 measured ones. That missed our marks, but beat predicting no change between like cases. This stack's HSE06 barrier for holes from 4H-SiC into amorphous SiO₂, at its (0001) face, is 0.64 eV (23%) under the median of 4 laboratories' measurements, which span 1.1 eV. This stack's HSE06 barrier for electrons from the valence edge of 4H-SiC into amorphous SiO₂, at its (0001) face, is 0.72 eV (12%) under one laboratory's measurement. A 4×4 k-mesh moved r²SCAN's formation energies of seven defects by up to 0.03 eV (about 1%) in a stack on Si that is 12 Å wide, and a Si vacancy's by 0.18 eV (about 5%) in one of 11 Å. The search for forms had one round unless the method says two, and it can miss a lower one, above all in a glass. After one round, a harder search put some charge over 0.1 eV lower in r²SCAN in 18 of 70 random defects, by 0.55 eV on average (19% of those formation energies) and up to 1.3. After two, a third round did so in 8 of 50 others, by 0.47 eV on average (23% of those formation energies) and up to 1.0. A state with fewer than two unpaired electrons had our DFT code's light search for lower electronic states, and its standard one lowered none of 180 such states. In 139 defects, VASP's r²SCAN levels on the same structures differed by 0.02 eV on average (0.8% of the first layer's HSE06 gap). In 73 cases drawn at random, a wider search from another seed found a passivated form over 0.1 eV lower in r²SCAN for 21, by up to 3.44 eV (74% of its binding energy). In 69 cases, VASP's r²SCAN binding energy on the same structures differed by 0.03 eV on average (0.5%).", "notes": ["The lone interstitial: In HSE06's charge +1 it brings the new bonds Si87–F283 and C102–F283. In HSE06's charge −1 it brings the new bonds Si113–F283, Si116–F283 and Si117–F283.", "Bare: In HSE06 these atoms have left their sites in the clean stack, by up to 3.2 Å: in charge +2 and +1, C164 and O222. The energies and levels of such a charge include that rearrangement.", "Bare: In charge +1 it lies 0.6 Å into the amorphous SiO₂ from interface 1, the Si face, (0001), of 4H-SiC under SiO₂.", "With the passivant: At a level outside the gap of 4H-SiC, one of the two charges would in time give its carrier to those bands. It stays at the defect here, since this thin cell's gap is wider or its own atoms hold it.", "The interstitial F that some binding energies count from isn't at the named place in every charge. In HSE06 its charge −1 lies 5.1 Å into the 4H-SiC."], "conventions": "Edges, levels and orbitals count from each functional's own valence edge of 4H-SiC, where that layer comes nearest to the bare defect, though a lone interstitial inside that layer counts from the edge at its own place. A built-in field makes that edge vary with depth, which moves any energy that changes the charge. A binding energy is what it takes to remove the passivant, and a reaction energy is negative where passivation gives energy off. An energy at an edge or at mid-gap has the Fermi level there in 4H-SiC, and each defect in its lowest held charge. Atoms keep their numbers in the clean stack, added ones follow those, and z runs across the layers. Each near atom is at its periodic image nearest the defect, so a bond may cross the cell's edge. An IAO charge is an atom's charge in our DFT code's intrinsic atomic orbitals.", "band_edges_eV": {"HSE06": {"4H-SiC": {"valence": 0.0, "conduction": 3.13}, "amorphous SiO₂": {"valence": -2.17, "conduction": 5.3}}, "HISS": {"4H-SiC": {"valence": 0.0, "conduction": 3.67}, "amorphous SiO₂": {"valence": -2.55, "conduction": 5.99}}, "TASK": {"4H-SiC": {"valence": 0.0, "conduction": 2.96}, "amorphous SiO₂": {"valence": -2.01, "conduction": 6.48}}, "r²SCAN": {"4H-SiC": {"valence": 0.0, "conduction": 2.6}, "amorphous SiO₂": {"valence": -1.76, "conduction": 4.6}}, "G₀W₀ from HSE06, in the bulk crystal, on HSE06's scale, with no like correction to the defect's levels": {"known_error": "G₀W₀'s edges aren't shown to be better than the hybrids'. It has no vertex terms or vibrations, its gap of Si is 1.41 eV, or 26% over the 1.12 measured at room temperature, and a start from r²SCAN made seven crystals' gaps 6 to 15% narrower.", "4H-SiC": {"valence": -0.68, "conduction": 3.01}}}, "binding_energy_eV": {"against a free F atom": {"with both in charge +1": {"HSE06": 6.25, "HISS": 6.35, "r²SCAN": 6.28}, "with both in charge 0": {"HSE06": 4.95, "HISS": 5.26, "r²SCAN": 5.36}, "with both in charge −1": {"HSE06": 3.91, "HISS": 4.01, "r²SCAN": 4.11}, "at the valence edge": {"HSE06": 5.41, "HISS": 5.29, "r²SCAN": 5.92}, "at mid-gap": {"HSE06": 4.95, "HISS": 5.26, "r²SCAN": 5.36}, "at the conduction edge": {"HSE06": 4.66, "HISS": 4.81, "r²SCAN": 5.13}}, "against interstitial F, as found at one place 7.3 Å into the 4H-SiC": {"at the valence edge, where HSE06 gives that the charge +1": {"HSE06": 5.18, "r²SCAN": 5.87}, "at mid-gap, where HSE06 gives that the charge −1": {"HSE06": 5.36, "r²SCAN": 5.39}, "at the conduction edge, where HSE06 gives that the charge −1": {"HSE06": 3.49, "r²SCAN": 3.86}}}, "reaction_energy_at_mid-gap_eV": {"exchanging atoms with F₂ molecules": {"HSE06": -4.18, "HISS": -4.61, "r²SCAN": -4.5}, "from HF, giving off 1/2 H₂": {"HSE06": -1.27, "HISS": -1.57, "r²SCAN": -1.68}}, "effect on the gap of 4H-SiC": {"bare, it has a deep level in the gap; with the passivant, it has a deep level in the gap": ["HSE06", "HISS", "TASK", "r²SCAN"]}, "lowest_held_charges_as_the_Fermi_level_rises_through_that_gap": {"bare": {"HSE06": ["+2", "0", "−2"], "HISS": ["+2", "0", "−1", "−2"], "TASK": ["+2", "0", "−1", "−2"], "r²SCAN": ["+2", "0", "−1"]}, "passivated": {"HSE06": ["+1", "0"], "HISS": ["+1", "0"], "TASK": ["+1", "0"], "r²SCAN": ["+1", "0"]}}, "charge_transition_levels_eV": {"bare": {"+2/+1, which are never the lowest together in HSE06": {"HSE06": 0.84, "HISS": 1.06, "TASK": 0.3, "r²SCAN": 0.36}, "+2/0": {"HSE06": 0.5, "HISS": 0.85, "TASK": 0.16, "r²SCAN": 0.18}, "+1/0, which are never the lowest together in HSE06": {"HSE06": 0.16, "HISS": 0.63, "TASK": 0.02, "r²SCAN": 0.0}, "0/−1, which are never the lowest together in HSE06": {"HSE06": 3.01, "HISS": 3.42, "TASK": 2.41, "r²SCAN": 2.37}, "0/−2": {"HSE06": 2.99, "HISS": 3.45, "TASK": 2.56, "r²SCAN": 2.49}, "−1/−2, which are never the lowest together in HSE06": {"HSE06": 2.97, "HISS": 3.49, "TASK": 2.7, "r²SCAN": 2.61}}, "passivated": {"+1/0": {"HSE06": 1.45, "HISS": 1.72, "TASK": 0.89, "r²SCAN": 0.92}, "0/−1": {"HSE06": 4.05, "HISS": 4.66, "TASK": 3.74, "r²SCAN": 3.62}}}, "agreement_of_the_functionals": {"spread_of_the_binding_energy_at_mid-gap": "0.41 eV, or 8% of HSE06's binding energy", "all_give_the_reaction_with_the_elements_one_sign": true}, "bare_at_mid-gap_in_HSE06": [{"charge": "0", "net_spin_moment_mu_B": 0, "atoms": [{"atom": "C283", "bonds_angstrom": {"O222": 1.436, "C163": 1.656, "C164": 1.668, "C161": 1.673}, "bond_angles_degrees": [105.2, 106.5, 109.4, 110.4, 111.0, 114.3], "iao_charge": 0.28}], "new_bonds_angstrom": {"C161–C283": 1.67, "C163–C283": 1.66, "C164–C283": 1.67, "O222–C283": 1.44}, "largest_move_of_a_host_atom_angstrom": {"within 5 Å": 0.37, "beyond": 0.17}, "included_correction_for_periodic_images_eV": 0.0}], "passivated_in_HSE06": [{"charge": "+1", "net_spin_moment_mu_B": 0, "atoms": [{"atom": "C283", "bonds_angstrom": {"O222": 1.432, "C164": 1.629, "C163": 1.635, "C161": 1.679}, "bond_angles_degrees": [106.5, 106.8, 109.8, 109.9, 111.3, 112.4], "iao_charge": 0.28}, {"atom": "F284", "bonds_angstrom": {"Si176": 1.604}, "iao_charge": -0.51}, {"atom": "Si176", "bonds_angstrom": {"F284": 1.604, "C158": 1.83, "C163": 1.86, "C160": 1.887}, "bond_angles_degrees": [104.7, 106.1, 106.3, 108.5, 115.0, 115.7], "iao_charge": 1.34, "iao_charge_in_the_clean_stack": 0.99}, {"atom": "C181", "bonds_angstrom": {"H182": 1.082, "C160": 1.719, "Si175": 1.837, "Si178": 1.84}, "bond_angles_degrees": [65.1, 67.2, 110.0, 111.3, 121.2, 122.3], "iao_charge": -0.66, "iao_charge_in_the_clean_stack": -0.78}], "new_bonds_angstrom": {"C160–C181": 1.72, "C161–C283": 1.68, "C163–C283": 1.64, "C164–C283": 1.63, "Si176–F284": 1.6, "O222–C283": 1.43}, "broken_bonds_angstrom": {"Si176–C181": 2.8}, "largest_move_of_a_host_atom_angstrom": {"within 5 Å": 0.72, "beyond": 0.15}, "included_correction_for_periodic_images_eV": 0.08}, {"charge": "0", "net_spin_moment_mu_B": 1, "atoms": [{"atom": "C283", "bonds_angstrom": {"O222": 1.436, "C163": 1.64, "C164": 1.642, "C161": 1.677}, "bond_angles_degrees": [106.0, 106.7, 109.7, 110.2, 110.8, 113.2], "iao_charge": 0.28}, {"atom": "F284", "bonds_angstrom": {"Si176": 1.606}, "iao_charge": -0.52}, {"atom": "C181", "bonds_angstrom": {"H182": 1.081, "Si178": 1.912, "Si175": 1.927}, "bond_angles_degrees": [89.0, 133.3, 135.9], "iao_charge": -0.66, "iao_charge_in_the_clean_stack": -0.78}, {"atom": "Si176", "bonds_angstrom": {"F284": 1.606, "C158": 1.85, "C160": 1.858, "C163": 1.892}, "bond_angles_degrees": [106.3, 106.7, 108.2, 108.6, 112.0, 114.9], "iao_charge": 1.33, "iao_charge_in_the_clean_stack": 0.99}], "new_bonds_angstrom": {"C161–C283": 1.68, "C163–C283": 1.64, "C164–C283": 1.64, "Si176–F284": 1.61, "O222–C283": 1.44}, "broken_bonds_angstrom": {"Si176–C181": 3.23}, "largest_move_of_a_host_atom_angstrom": {"within 5 Å": 1.04, "beyond": 0.15}, "hirshfeld_spins": {"C181": 0.65}, "hyperfine_couplings_MHz": [{"atom": "C181", "isotope": "C-13", "isotropic": 85.0, "principal_values": [11.7, 14.8, 228.4]}, {"atom": "F284", "isotope": "F-19", "isotropic": 78.3, "principal_values": [55.2, 56.2, 123.5]}, {"atom": "H182", "isotope": "H-1", "isotropic": -56.7, "principal_values": [-91.8, -56.3, -22.1]}, {"atom": "Si175", "isotope": "Si-29", "isotropic": 36.4, "principal_values": [33.0, 36.5, 39.6]}], "localised_orbitals": [{"eV": 0.0, "spin": "up", "filling": 1.0, "share_on_the_near_atoms": 0.67, "largest_shares": {"C181": 0.49, "C160": 0.09}}, {"eV": 2.99, "spin": "down", "filling": 0.0, "share_on_the_near_atoms": 0.55, "largest_shares": {"C181": 0.4, "Si175": 0.08, "Si178": 0.07, "H182": 0.06}}], "included_correction_for_periodic_images_eV": 0.0, "near_atoms_angstrom": {"C163": [0.66, 0.36, -1.36], "O222": [-0.26, 1.44, 0.65], "Si176": [0.34, -1.43, -0.83], "F284": [0.42, -1.45, 0.77], "C283": [-0.42, 1.45, -0.77], "C161": [-1.98, 1.0, -1.17], "Si194": [1.19, 1.81, 1.4], "O277": [2.32, 0.79, 0.85], "O257": [-2.35, -0.95, 0.97], "C158": [-1.34, -2.02, -1.35], "C164": [-0.11, 2.99, -1.27], "C160": [1.56, -2.67, -1.49], "Si205": [-1.9, -2.17, 1.94], "O224": [-0.88, -1.81, 3.13], "O230": [-1.54, -3.46, 1.01], "Si180": [1.62, 3.59, -0.69], "Si178": [3.21, -2.39, -0.66], "C181": [2.37, -3.41, 0.72], "H182": [2.32, -3.3, 1.8], "Si149": [-0.08, 3.14, -3.16], "Si175": [1.35, -4.33, -0.62]}}, {"charge": "−1", "net_spin_moment_mu_B": 0, "atoms": [{"atom": "C283", "bonds_angstrom": {"C163": 1.584, "C164": 1.602, "C161": 1.608}, "bond_angles_degrees": [118.5, 119.0, 120.5], "iao_charge": -0.28}, {"atom": "F284", "bonds_angstrom": {"Si176": 1.605}, "iao_charge": -0.51}, {"atom": "Si176", "bonds_angstrom": {"F284": 1.605, "C163": 1.831, "C158": 1.836, "C160": 1.898}, "bond_angles_degrees": [105.4, 105.9, 106.2, 107.8, 115.2, 115.7], "iao_charge": 1.33, "iao_charge_in_the_clean_stack": 0.99}, {"atom": "C181", "bonds_angstrom": {"H182": 1.081, "C160": 1.709, "Si175": 1.833, "Si178": 1.839}, "bond_angles_degrees": [65.3, 68.1, 110.5, 111.3, 121.4, 122.1], "iao_charge": -0.66, "iao_charge_in_the_clean_stack": -0.78}], "new_bonds_angstrom": {"C160–C181": 1.71, "C161–C283": 1.61, "C163–C283": 1.58, "C164–C283": 1.6, "Si176–F284": 1.61, "Si218–O222": 1.82}, "broken_bonds_angstrom": {"Si176–C181": 2.8}, "largest_move_of_a_host_atom_angstrom": {"within 5 Å": 1.13, "beyond": 0.39}, "localised_orbitals": [{"eV": 1.92, "spin": "both", "filling": 1.0, "share_on_the_near_atoms": 0.7, "largest_shares": {"C283": 0.35, "C164": 0.06, "C161": 0.06}}], "included_correction_for_periodic_images_eV": 0.05}], "higher_forms_with_the_passivant": {"charge +1": {"r²SCAN": [{"eV_higher": 3.56, "net_spin_moment_mu_B": 0, "new_bonds_angstrom": {"C161–C283": 1.56, "C164–C283": 1.57, "Si194–F284": 1.59, "O222–C283": 1.21}, "broken_bonds_angstrom": {"Si194–O222": 2.98}}]}, "charge 0": {"r²SCAN": [{"eV_higher": 1.24, "net_spin_moment_mu_B": 1, "new_bonds_angstrom": {"C160–C181": 1.62, "C161–C283": 1.7, "C163–C283": 1.62, "C164–C283": 1.62, "Si176–F284": 1.61, "O222–C283": 1.46}, "broken_bonds_angstrom": {"C160–Si175": 2.61, "Si176–C181": 2.68}}, {"eV_higher": 1.3, "net_spin_moment_mu_B": 1, "new_bonds_angstrom": {"C160–C181": 1.75, "C161–C283": 1.58, "C163–C283": 1.57, "C164–C283": 1.57, "Si176–F284": 1.6, "Si218–O222": 1.84}, "broken_bonds_angstrom": {"Si176–C181": 2.82}}, {"eV_higher": 2.06, "net_spin_moment_mu_B": 1, "new_bonds_angstrom": {"C160–C181": 1.74, "C163–C283": 1.54, "C164–C283": 1.54, "Si176–F284": 1.61, "O222–C283": 1.41}, "broken_bonds_angstrom": {"Si176–C181": 2.84}}, {"eV_higher": 2.33, "net_spin_moment_mu_B": 1, "new_bonds_angstrom": {"C160–C181": 1.75, "C161–C283": 1.56, "C164–C283": 1.54, "Si176–F284": 1.62, "O222–C283": 1.4}, "broken_bonds_angstrom": {"Si176–C181": 2.82}}, {"eV_higher": 2.4, "net_spin_moment_mu_B": 1, "new_bonds_angstrom": {"C161–C283": 1.56, "C164–C283": 1.57, "Si194–F284": 1.59, "O222–C283": 1.21}, "broken_bonds_angstrom": {"Si194–O222": 2.98}}]}, "charge −1": {"HSE06": [{"eV_higher": 0.05, "net_spin_moment_mu_B": 0, "new_bonds_angstrom": {"C161–C283": 1.56, "C164–C283": 1.57, "Si194–F284": 1.59, "O222–C283": 1.21}, "broken_bonds_angstrom": {"Si194–O222": 3.01}}], "r²SCAN": [{"eV_higher": 0.06, "net_spin_moment_mu_B": 0, "new_bonds_angstrom": {"C161–C283": 1.57, "C164–C283": 1.58, "Si194–F284": 1.59, "O222–C283": 1.22}, "broken_bonds_angstrom": {"Si194–O222": 2.99}}, {"eV_higher": 0.26, "net_spin_moment_mu_B": 0, "new_bonds_angstrom": {"C160–C181": 1.59, "C161–C283": 1.7, "C163–C283": 1.62, "C164–C283": 1.62, "Si176–F284": 1.62, "O222–C283": 1.46}, "broken_bonds_angstrom": {"C160–Si175": 2.8, "Si176–C181": 2.67}}, {"eV_higher": 1.19, "net_spin_moment_mu_B": 0, "new_bonds_angstrom": {"C160–C181": 1.72, "C163–C283": 1.57, "C164–C283": 1.57, "Si176–F284": 1.61, "O222–C283": 1.45}, "broken_bonds_angstrom": {"Si176–C181": 2.84}}]}}, "charges_tried_and_not_held_with_the_passivant": {"r²SCAN": {"+4": "a hole lay in the stack's own filled states, wholly or in part", "+3": "a hole lay in the stack's own filled states, wholly or in part", "+2": "a hole lay in the stack's own filled states, wholly or in part"}}, "run_times": ["r²SCAN relaxation in our DFT code, 53 runs (282 to 283 atoms): 48 to 429 s each on 16 vCPUs (AMD EPYC, AMD EPYC 9755, Intel Xeon).", "search of the defect's forms with the learned potential PET-MAD, 6 runs (282 to 283 atoms): 280 to 666 s each on 16 vCPUs (AMD EPYC, Intel Xeon).", "r²SCAN single point with a search for lower states in our DFT code, 9 runs (282 to 283 atoms): 100 to 317 s each on 16 vCPUs (AMD EPYC, AMD EPYC 9755, Intel Xeon, Intel Xeon 6975P-C).", "r²SCAN rough single points on the proposed forms in our DFT code, 15 runs (282 to 283 atoms): 27 to 239 s each on 16 vCPUs (AMD EPYC, AMD EPYC 9755, Intel Xeon, Intel Xeon 6975P-C).", "relaxations with a learned potential, and not DFT, 22 runs (282 to 283 atoms): 4 to 15 s each on one shared H100.", "HSE06 relaxation in our DFT code, 13 runs (282 to 283 atoms): 218 to 1,513 s each on 16 vCPUs (AMD EPYC, Intel Xeon, Intel Xeon 6975P-C, Intel Xeon Platinum 8488C).", "HSE06 single point with a search for lower states in our DFT code (282 atoms): 29 s on one H200.", "HSE06 single point with a search for lower states in our DFT code, 8 runs (282 to 283 atoms): 407 to 1,705 s each on 32 vCPUs (AMD EPYC, AMD EPYC 9755, Intel Xeon).", "HISS single point with a search for lower states in our DFT code, 6 runs (282 to 283 atoms): 44 to 73 s each on one H100.", "HISS single point with a search for lower states in our DFT code (282 atoms): 53 s on one H200.", "HISS single point with a search for lower states in our DFT code, 2 runs (282 atoms): 860 to 1,254 s each on 32 vCPUs (AMD EPYC 9755, Intel Xeon).", "TASK single point with a search for lower states in our DFT code, 6 runs (282 atoms): 84 to 336 s each on 16 vCPUs (AMD EPYC, Intel Xeon).", "r²SCAN relaxation in our DFT code, 33 runs (282 to 283 atoms): 10 to 26 s each on one H100.", "r²SCAN single point with a search for lower states in our DFT code, 4 runs (283 atoms): 11 to 14 s each on one H100.", "HSE06 relaxation in our DFT code, 5 runs (283 atoms): 15 to 22 s each on one H100.", "HSE06 single point with a search for lower states in our DFT code, 3 runs (283 atoms): 31 to 34 s each on one H100.", "TASK single point with a search for lower states in our DFT code, 3 runs (283 atoms): 13 to 16 s each on one H100."]}